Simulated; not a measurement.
{"formula": "KNa2Ni2O4", "space_group": "P2_1/c", "property": "effective masses", "method": {"name": "r²SCAN+U without spin–orbit coupling or phonons, as the bare bands' conductivity masses, averaged over each edge's carriers at 300 K", "program": "The DFT code and BoltzTraP2 26.3.1"}, "notes": ["A carrier's mass is the harmonic mean over directions.", "The distance to the next band is the least at one k-point, among the states within 0.1 eV of the edge.", "A density-of-states mass is that of one band with both spins which would hold as many carriers.", "The moments are held in their order, which a real crystal may have lost at 300 K. Another order, even of nearly the same energy, can halve or double a heavy mass.", "Values are capped at 50 mₑ. A heavier mass is only rough, and the interpolation's noise can make it far too light.", "These masses can depend strongly on the U, and with the same U two codes differed by a quarter in one of our tests. Real carriers in such a crystal may hop as small polarons, which are left out.", "Coordinates of k are in the reciprocal axes of the conventional cell.", "The remaining notes are on the crystal's structure and ground state.", "In our tests on oxides, the gap in r²SCAN with a U missed measured ones by 0.5 eV on average, and was about as often too wide as too narrow.", "r²SCAN+U can choose the wrong magnetic order, or give one to a crystal that really has none."], "caution": "Some of these results are doubtful; see the notes after them.", "structure": {"cell": {"a": 5.7, "b": 10.695, "c": 9.013, "beta": 114.81}, "sites": [["K", "4e", 0.1737, 0.1105, 0.4574], ["Na", "4e", 0.1127, 0.7007, 0.3753], ["Na", "4e", 0.1144, 0.0792, 0.8946], ["Ni", "4e", 0.4573, 0.5833, 0.6976], ["Ni", "4e", 0.4934, 0.6658, 0.2391], ["O", "4e", 0.2247, 0.7169, 0.6589], ["O", "4e", 0.2364, 0.0509, 0.1786], ["O", "4e", 0.2947, 0.5417, 0.2516], ["O", "4e", 0.3048, 0.2108, 0.7716]], "relaxed_in": "r²SCAN+U (U = 2.4 eV on Ni)", "starting_structure": "a calculated one from the Materials Project"}, "values": {"electron_mass_mₑ": "over 50", "electron_masses_by_direction_mₑ": {"along b": 30, "at 8° from c": "over 50", "at 8° from the normal to the bc plane": "over 50"}, "electron_density_of_states_mass_mₑ": 19, "effective_density_of_conduction_states_at_300_K_per_cm3": 2.1e+21, "conduction_bottom_at": "zone-boundary point k = (0.5, 0, 0)", "distance_to_the_next_conduction_band_of_its_spin_eV": 0.0, "distance_to_the_conduction_bottom_of_the_other_spin_eV": 0.34, "hole_mass_mₑ": 5.3, "hole_masses_by_direction_mₑ": {"along b": 1.9, "at 25° from [101]": 23, "at 2° from [10−1]": "over 50"}, "hole_density_of_states_mass_mₑ": 11, "effective_density_of_valence_states_at_300_K_per_cm3": 9.1e+20, "valence_top_at": "near k = (0.5, 0.33, 0)", "distance_to_the_next_valence_band_of_its_spin_eV": 0.0, "distance_to_the_valence_top_of_the_other_spin_eV": 0.07}, "ground_state": {"method": "r²SCAN+U", "program": "dft", "energy_above_hull_meV_per_atom": 12, "magnetic_order": "ferromagnetic", "kind_of_order_is_decided_in_this_method": false}, "notes_on_the_results": {"notes": ["Electrons, whose edge lies at the zone-boundary point k = (0.5, 0, 0): 30.3 mₑ along b, 160 at 8° from c and 210 at 8° from the normal to the bc plane, with a harmonic mean of 68. Their density-of-states mass, that of one band with both spins which would hold as many carriers as all their valleys do, is 19.3 mₑ. At the edge's own wavevector, the next band of its spin lies 0.02 eV higher. Among the states within 0.1 eV of the edge, that vertical distance falls to zero. The other spin's edge lies about 0.34 eV higher.", "Holes, whose edge lies at a point near k = (0.5, 0.33, 0): 1.95 mₑ along b, 23.2 at 25° from [101] and 99 at 2° from [10−1], with a harmonic mean of 5.30. Their density-of-states mass, that of one band with both spins which would hold as many carriers as all their valleys do, is 11.0 mₑ. At the edge's own wavevector, the next band of its spin lies 0.08 eV lower. Among the states within 0.1 eV of the edge, that vertical distance falls to zero. The other spin's edge lies about 0.07 eV lower.", "HSE06 puts the conduction bottom at zone-boundary point k = (0.5, 0, −0.5), so the electrons' masses may differ from these.", "The gap of these bands, 1.01 eV, is well under HSE06's, 2.24, but HSE06 can overstate the gaps of such compounds, so either may be the nearer.", "The interpolation failed our checks on a uniform k-mesh of 120 points, so these masses are from one of 320, with any finer points near the band edges.", "A check of the slopes at some points suggests that the interpolation makes the electrons about 11% too heavy.", "The remaining notes are on the crystal's structure and ground state.", "The magnetic order is undecided, since the lowest states are too close to rank with confidence."], "on_the_method": {"known_error": "We have no test on magnets or on bands as narrow as its electrons' and holes', whose masses depend strongly on the functional and the U, and whose real carriers often hop as small polarons."}}, "run_times": {"this_property": ["r²SCAN+U single point with band energies, 24 runs (36 atoms, 96 k-points, spin-polarised): from 47 s (bands at 2 k-points) to 2.9 min (bands at 285 k-points) on 16 vCPUs (AMD EPYC), summing to 49 min.", "BoltzTraP2, band interpolation and Boltzmann transport (36 atoms, 22 bands, 720 irreducible k-points): 38 s on 4 vCPUs (AMD EPYC).", "BoltzTraP2, band interpolation and Boltzmann transport (36 atoms, 22 bands, 2,221 irreducible k-points): 2.1 min on 32 vCPUs (AMD EPYC).", "Together these used 14 vCPU-hours."]}}